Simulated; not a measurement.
{"formula": "Cs2CeScSe4", "space_group": "P-3m1", "property": "Bader charges", "method": {"name": "r²SCAN+rVV10, with Bader's analysis of the density", "program": "our DFT code", "known_error": "In our tests on over 100 crystals, our DFT code's and VASP's mean charges of an element differed by 0.01 e in the median, and by about 0.3 e at most, in perchlorates, where our DFT code's match a calculation with all the electrons."}, "notes": ["A Bader charge is not an oxidation state: in a salt it's usually smaller, and in an alloy it also counts how the atoms share the space.", "Our own script averages the atoms' charges, and gives any maximum of the density on a bond between two like atoms of a non-metal or metalloid to those atoms.", "The remaining notes are on the crystal's structure and ground state.", "r²SCAN leaves the 4f electron of trivalent Ce at the Fermi level, which can make an insulator a metal. A partly filled 4f shell has several states in r²SCAN, and a calculation can end in one that is up to 0.1 eV per atom above the lowest.", "Beside the open 4f shell of trivalent Ce, Eu or Yb, the gap in r²SCAN+rVV10 usually opens at the 4f levels, and was 4 to 8 times too narrow in our tests on five oxides.", "r²SCAN+rVV10 can choose the wrong magnetic order, or give one to a crystal that really has none."], "caution": "Some of these results are doubtful; see the notes after them.", "values": {"mean_charges_e": null}, "structure": {"cell": {"a": 4.206, "c": 16.564}, "sites": [["Cs", "2d", "1/3", "2/3", 0.2586], ["Ce", "1a", 0, 0, 0], ["Sc", "1b", 0, 0, 0.5], ["Se", "2d", "1/3", "2/3", 0.5842], ["Se", "2d", "1/3", "2/3", 0.8981]], "relaxed_in": "r²SCAN+rVV10", "starting_structure": "a calculated one from the Open Quantum Materials Database"}, "ground_state": {"method": "r²SCAN+rVV10", "program": "our DFT code", "energy_above_hull_meV_per_atom": 31, "magnetic_order": "ferromagnetic", "kind_of_order_is_decided_in_this_method": false}, "notes_on_the_results": {"notes": ["A run for this analysis departs from the ground state's: a moment differs by 2.00 μB. So one of the two isn't converged, or they are in different states. For that reason its figures, which follow, don't count as the crystal's values.", "Bader charges, in e, as each element's mean: Cs +0.76, Ce +1.79, Sc +1.84 and Se −1.29.", "The atoms' regions have mean volumes, in Å³, of: Cs 36.6, Ce 20.9, Sc 11.7 and Se 37.0.", "The remaining notes are on the crystal's structure and ground state.", "The magnetic order is undecided, since the lowest states are too close to rank with confidence.", "The magnetic order is in doubt, since the runs that ranked the orders may have filled the orbitals differently."]}, "run_times": {"this_property": ["Our DFT code, r²SCAN+rVV10 single point with Bader charges (8 atoms, 225 k-points, spin-polarised): 91 s on 16 vCPUs (Intel Xeon)."]}}